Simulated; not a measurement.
{"material": "HfO2 with Ta on 12.5% of the cation sites and N on 6.25% of the anion sites, stress-free", "series": ["Fluorite oxides with 4 Ta on cation sites and 4 N on anion sites, in a cell of 32 formula units, stress-free: the host changes", "HfO2 with 4 X on cation sites and 4 N on anion sites, in a cell of 32 formula units, stress-free: the element X changes", "HfO2 with n Ta on cation sites and n N on anion sites, in a cell of 32 formula units, stress-free: the number n changes"], "method": "Plane-wave PAW DFT in our DFT code, with static nuclei, in a neutral periodic cell of 32 formula units, Hf28Ta4O60N4. Structures were searched with the learned potential PET-MAD, which also proposed the steps, and relaxed on r²SCAN+rVV10's forces at the k-point (¼, ¼, ¼). Values in r²SCAN, PBEsol and LDA are each relaxed again in that functional, on its own lattice, and HSE06's are single points on the r²SCAN+rVV10 structures. Energies, gaps and charges are taken on four k-points that include Γ, after a search for lower electronic states, which also tries spin in the main method, and in the others if the gap is narrow. A gap is between the last filled and the first empty level there, a defect's included. The smooth cutoff is centred at 570 eV, or 510 eV in HSE06. The cell's edges are free and its angles held, but for the monoclinic phase's own. The polar phase's long axis is a, its polar and spacer layers alternate along b, and its polar axis is c. Space groups are those of the pure oxides. Each phase was tested for a plateau by relaxing its atoms further, towards 0.001 eV/Å, and then its cell if they moved, and any fall of over 0.5 meV per formula unit was kept. The cations are in one fixed quasi-random arrangement. Coordinations are Hoppe's effective ones, with their weighted bond lengths. PET-MAD tried each compensating vacancy or guest anion on each site in turn, separately in each stress-free phase. The search for the tetragonal phase leans against forms in which Hf and Zr lose their eighth bond, and of two searches for a sevenfold phase, one that keeps it whole is preferred to one that half collapses. Two cells' levels are lined up by the mean electrostatic potential at their O atoms. There is no vibrational, surface or interface energy.", "known_errors": ["The checks against measurements give mean differences, for r²SCAN+rVV10 unless another method is named. Our marks were set beforehand. A value's is in brackets, and changes between compositions or stresses have to be within 50% of their size, with 80% going the right way.", "The polar phase's lattice constants, against measured ones of HfO2 with Ce, Y or Zr and of ZrO2: 0.6% off on 16 values (mark 1%). This met our marks.", "The HSE06 gap, against a film of Hf0.5Zr0.5O2: 6% too high on 1 value (mark 10%). This met our marks.", "The tetragonal phase's energy over the monoclinic's at 0 K, against the heats of that change in hot HfO2 and ZrO2: 28% too high on 2 values (mark 30%); the change is 98% off. This missed our marks.", "Whether the dopants with which one lab found a high remanent polarisation (Y, La, Sr, Ba, Nd, Sm and Er) favour polar over monoclinic HfO2, at 6.25%, more than those with a low one (Al, Ga, In, Mg, Co and Ni): 42 of 42 pairs go the right way. This met our marks. The order within either group wasn't tested.", "Which way HfO2's phases move with more Y, Sr, Ba, Mg or Ce, against experiment: 5 of 6 go the right way. This met our marks. The wrong one is Mg's.", "Other dopants weren't checked, nor the effects of vacancies or strain.", "VASP's r²SCAN+rVV10 differs by 6% on 23 energies (of 36 meV per formula unit on average).", "In undoped crystals, on 33 energies (of 47 meV per formula unit on average), the differences from the RPA are 6% for r²SCAN+rVV10, 33% for r²SCAN, 13% for PBEsol, 35% for LDA and 50% for HSE06.", "A doped cell's stress-free phases are searched twice, the second time harder. So a lower form may remain.", "Another quasi-random arrangement of the dopants changed 84 energies between phases by 24% on average, and 28 meV per formula unit at most."], "doubts": ["Some of these results are doubtful; see the notes after them."], "energy_over_the_polar_phase_meV_per_formula_unit": {"monoclinic (P2₁/c)": {"r²SCAN+rVV10": -59.3, "r²SCAN": -76.5, "PBEsol": -75.2, "LDA": -65.2, "HSE06": -84.7, "methods_agree_on_the_sign": "yes"}, "antipolar orthorhombic (Pbca)": {"r²SCAN+rVV10": -12.4, "r²SCAN": -8.6, "PBEsol": -10.1, "LDA": -11.8, "HSE06": -6.3, "methods_agree_on_the_sign": "yes"}, "tetragonal (P4₂/nmc)": {"r²SCAN+rVV10": 63.2, "r²SCAN": 57.2, "PBEsol": 59.2, "LDA": 60.8, "HSE06": 52.7, "methods_agree_on_the_sign": "yes"}, "non-polar orthorhombic (Pbcn)": {"r²SCAN+rVV10": 51.2, "r²SCAN": 5.9, "PBEsol": 56.0, "LDA": 115.5, "HSE06": -14.1, "methods_agree_on_the_sign": "no"}}, "lowest_of_these": {"r²SCAN+rVV10": "monoclinic", "r²SCAN": "monoclinic", "PBEsol": "monoclinic", "LDA": "monoclinic", "HSE06": "monoclinic"}, "r²SCAN+rVV10_over_the_polar_phase_in_two_other_quasi_random_arrangements_searched_once_meV_per_formula_unit": [{"monoclinic": -58.4, "antipolar": -20.4, "tetragonal": 65.7, "Pbcn": 52.2}, {"monoclinic": -58.3, "antipolar": -11.1, "tetragonal": 60.2, "Pbcn": 42.6}], "changes": {"from": "HfO2, stress-free", "the monoclinic (P2₁/c) phase's energy over the polar phase's, in meV per formula unit": {"r²SCAN+rVV10": -15.1, "r²SCAN": -14.8, "PBEsol": -14.4, "LDA": -15.6, "HSE06": -15.4, "methods_agree_on_the_sign": "yes"}, "the antipolar orthorhombic (Pbca) phase's energy over the polar phase's, in meV per formula unit": {"r²SCAN+rVV10": 7.4, "r²SCAN": 7.4, "PBEsol": 6.6, "LDA": 6.8, "HSE06": 7.1, "methods_agree_on_the_sign": "yes"}, "the tetragonal (P4₂/nmc) phase's energy over the polar phase's, in meV per formula unit": {"r²SCAN+rVV10": -18.1, "r²SCAN": -25.5, "PBEsol": -16.1, "LDA": -7.5, "HSE06": -24.5, "methods_agree_on_the_sign": "yes"}, "the non-polar orthorhombic (Pbcn) phase's energy over the polar phase's, in meV per formula unit": {"r²SCAN+rVV10": -14.7, "r²SCAN": -14.5, "PBEsol": -6.6, "LDA": -7.5, "HSE06": -10.0, "methods_agree_on_the_sign": "yes"}, "the polar phase's gap, in eV": {"r²SCAN+rVV10": -1.45, "r²SCAN": -1.43, "PBEsol": -1.26, "LDA": -1.28, "HSE06": -1.67, "methods_agree_on_the_sign": "yes"}, "the polar phase's last filled and first empty levels, in eV": {"HSE06": [0.86, -0.81]}}, "phases": {"polar orthorhombic (Pca2₁)": {"search": "PET-MAD relaxed 251 starts, of which 251 kept this phase, and r²SCAN+rVV10 refined 18.", "r²SCAN+rVV10": {"a_b_c_A": [5.22, 4.999, 5.038], "volume_per_cation_site_A3": 32.87, "by_element": {"Ta": {"coordination": 6.6, "bond_A": 2.07, "bader_charge_e": 2.93}, "Hf": {"coordination": 6.8, "bond_A": 2.133, "bader_charge_e": 2.72}, "O": {"coordination": 3.4, "bond_A": 2.124, "bader_charge_e": -1.35}, "N": {"coordination": 3.8, "bond_A": 2.098, "bader_charge_e": -1.64}}, "mean_anion_shifts_from_fluorite_A": {"tetragonal_along_a": 0.353, "polar_along_c": 0.286, "antipolar_along_c": 0.285}, "rms_shift_from_the_pure_phase_A": 0.06}, "r²SCAN": {"a_b_c_A": [5.237, 5.011, 5.053]}, "PBEsol": {"a_b_c_A": [5.216, 4.999, 5.035]}, "LDA": {"a_b_c_A": [5.171, 4.959, 4.992]}, "gap_eV": {"r²SCAN+rVV10": 3.53, "r²SCAN": 3.55, "PBEsol": 3.12, "LDA": 3.09, "HSE06": 4.47}, "lowest_sites_found": [{"what": "N", "bonded_sites": ["Hf", "Hf", "Ta", "Ta"], "nearest_dopant_A": 2.1}, {"what": "N", "bonded_sites": ["Hf", "Hf", "Ta", "Ta"], "nearest_dopant_A": 2.1}, {"what": "N", "bonded_sites": ["Hf", "Hf", "Ta", "Ta"], "nearest_dopant_A": 2.2}, {"what": "N", "bonded_sites": ["Hf", "Hf", "Hf", "Ta"], "nearest_dopant_A": 2.1}]}, "monoclinic (P2₁/c)": {"search": "PET-MAD relaxed 251 starts, of which 251 kept this phase, and r²SCAN+rVV10 refined 18.", "r²SCAN+rVV10": {"a_b_c_A": [5.266, 5.078, 5.156], "angles_deg": [90.0, 90.0, 99.4], "volume_per_cation_site_A3": 34.01, "by_element": {"Ta": {"coordination": 6.6, "bond_A": 2.069, "bader_charge_e": 2.93}, "Hf": {"coordination": 6.7, "bond_A": 2.126, "bader_charge_e": 2.71}, "O": {"coordination": 3.4, "bond_A": 2.119, "bader_charge_e": -1.35}, "N": {"coordination": 3.8, "bond_A": 2.114, "bader_charge_e": -1.66}}}, "r²SCAN": {"a_b_c_A": [5.292, 5.098, 5.157], "angles_deg": [90.0, 90.0, 99.5]}, "PBEsol": {"a_b_c_A": [5.269, 5.081, 5.152], "angles_deg": [90.0, 90.0, 99.7]}, "LDA": {"a_b_c_A": [5.219, 5.037, 5.116], "angles_deg": [90.0, 90.0, 99.7]}, "gap_eV": {"r²SCAN+rVV10": 3.66, "r²SCAN": 3.68, "PBEsol": 3.2, "LDA": 3.16, "HSE06": 4.62}, "last_filled_and_first_empty_levels'_shifts_from_the_polar_phase_eV": {"HSE06": [-0.17, -0.02]}, "lowest_sites_found": [{"what": "N", "bonded_sites": ["Hf", "Hf", "Hf", "Ta"], "nearest_dopant_A": 2.1}, {"what": "N", "bonded_sites": ["Hf", "Hf", "Ta", "Ta"], "nearest_dopant_A": 2.1}, {"what": "N", "bonded_sites": ["Hf", "Hf", "Ta", "Ta"], "nearest_dopant_A": 2.1}, {"what": "N", "bonded_sites": ["Hf", "Hf", "Ta", "Ta"], "nearest_dopant_A": 2.2}]}, "antipolar orthorhombic (Pbca)": {"search": "PET-MAD relaxed 251 starts, of which 251 kept this phase, and r²SCAN+rVV10 refined 18.", "r²SCAN+rVV10": {"a_b_c_A": [5.205, 4.975, 5.042], "volume_per_cation_site_A3": 32.64, "by_element": {"Ta": {"coordination": 6.8, "bond_A": 2.075, "bader_charge_e": 2.94}, "Hf": {"coordination": 6.8, "bond_A": 2.135, "bader_charge_e": 2.72}, "N": {"coordination": 3.8, "bond_A": 2.1, "bader_charge_e": -1.64}, "O": {"coordination": 3.4, "bond_A": 2.126, "bader_charge_e": -1.35}}}, "r²SCAN": {"a_b_c_A": [5.215, 4.989, 5.056]}, "PBEsol": {"a_b_c_A": [5.204, 4.974, 5.04]}, "LDA": {"a_b_c_A": [5.163, 4.933, 4.997]}, "gap_eV": {"r²SCAN+rVV10": 3.32, "r²SCAN": 3.34, "PBEsol": 2.9, "LDA": 2.87, "HSE06": 4.27}, "last_filled_and_first_empty_levels'_shifts_from_the_polar_phase_eV": {"HSE06": [0.09, -0.11]}, "lowest_sites_found": [{"what": "N", "bonded_sites": ["Hf", "Hf", "Hf", "Ta"], "nearest_dopant_A": 2.2}, {"what": "N", "bonded_sites": ["Hf", "Hf", "Ta", "Ta"], "nearest_dopant_A": 2.2}, {"what": "N", "bonded_sites": ["Hf", "Hf", "Ta", "Ta"], "nearest_dopant_A": 2.2}, {"what": "N", "bonded_sites": ["Hf", "Hf", "Ta", "Ta"], "nearest_dopant_A": 2.2}]}, "tetragonal (P4₂/nmc)": {"search": "PET-MAD relaxed 379 starts, of which 278 kept this phase, and r²SCAN+rVV10 refined 18.", "r²SCAN+rVV10": {"a_b_c_A": [5.202, 5.06, 5.051], "volume_per_cation_site_A3": 33.23, "by_element": {"Ta": {"coordination": 5.7, "bond_A": 2.015, "bader_charge_e": 2.9}, "Hf": {"coordination": 6.5, "bond_A": 2.131, "bader_charge_e": 2.73}, "O": {"coordination": 3.2, "bond_A": 2.118, "bader_charge_e": -1.36}, "N": {"coordination": 3.3, "bond_A": 2.07, "bader_charge_e": -1.66}}, "rms_shift_from_the_pure_phase_A": 0.29, "share_of_Hf_and_Zr_with_eight_bonds_of_those_that_vacancies_allow": 0.61}, "r²SCAN": {"a_b_c_A": [5.23, 5.071, 5.069]}, "PBEsol": {"a_b_c_A": [5.196, 5.06, 5.051]}, "LDA": {"a_b_c_A": [5.119, 5.033, 4.997]}, "gap_eV": {"r²SCAN+rVV10": 3.69, "r²SCAN": 3.73, "PBEsol": 3.25, "LDA": 3.15, "HSE06": 4.65}, "last_filled_and_first_empty_levels'_shifts_from_the_polar_phase_eV": {"HSE06": [-0.3, -0.12]}, "lowest_sites_found": [{"what": "N", "bonded_sites": ["Hf", "Hf", "Ta", "Ta"], "nearest_dopant_A": 2.1}, {"what": "N", "bonded_sites": ["Hf", "Hf", "Ta", "Ta"], "nearest_dopant_A": 2.1}, {"what": "N", "bonded_sites": ["Hf", "Hf", "Ta", "Ta"], "nearest_dopant_A": 2.4}, {"what": "N", "bonded_sites": ["Hf", "Hf", "Hf", "Ta"], "nearest_dopant_A": 2.1}]}, "non-polar orthorhombic (Pbcn)": {"search": "PET-MAD relaxed 251 starts, of which 251 kept this phase, and r²SCAN+rVV10 refined 18.", "r²SCAN+rVV10": {"a_b_c_A": [5.712, 4.885, 5.185], "volume_per_cation_site_A3": 36.17, "by_element": {"Ta": {"coordination": 5.4, "bond_A": 1.998, "bader_charge_e": 2.91}, "Hf": {"coordination": 5.8, "bond_A": 2.083, "bader_charge_e": 2.73}, "O": {"coordination": 2.9, "bond_A": 2.076, "bader_charge_e": -1.36}, "N": {"coordination": 2.6, "bond_A": 1.995, "bader_charge_e": -1.62}}}, "r²SCAN": {"a_b_c_A": [5.737, 4.889, 5.203]}, "PBEsol": {"a_b_c_A": [5.713, 4.889, 5.181]}, "LDA": {"a_b_c_A": [5.644, 4.867, 5.131]}, "gap_eV": {"r²SCAN+rVV10": 4.03, "r²SCAN": 4.01, "PBEsol": 3.58, "LDA": 3.62, "HSE06": 4.97}, "last_filled_and_first_empty_levels'_shifts_from_the_polar_phase_eV": {"HSE06": [-0.23, 0.27]}, "lowest_sites_found": [{"what": "N", "bonded_sites": ["Hf", "Hf", "Ta"], "nearest_dopant_A": 2.0}, {"what": "N", "bonded_sites": ["Hf", "Ta", "Ta"], "nearest_dopant_A": 2.0}, {"what": "N", "bonded_sites": ["Hf", "Hf", "Ta"], "nearest_dopant_A": 2.0}, {"what": "N", "bonded_sites": ["Hf", "Hf", "Ta"], "nearest_dopant_A": 2.0}]}}, "r²SCAN+rVV10_structure_of_the_polar_phase": {"cell_A": [[10.44, 0.0, 0.0], [0.0, 9.998, 0.0], [0.0, 0.0, 10.076]], "fractional_positions": {"Ta": "0.0115 0.0152 0.0038; 0.2384 0.5135 0.2519; 0.5122 0.5199 0.5004; 0.4852 0.7310 0.7413", "Hf": "0.0167 0.0082 0.5005; 0.9834 0.2389 0.2497; 0.9828 0.2419 0.7474; 0.0173 0.5074 0.0017; 0.0144 0.5080 0.4985; 0.9834 0.7430 0.2515; 0.9843 0.7405 0.7491; 0.2357 0.0079 0.2520; 0.2345 0.0055 0.7514; 0.2664 0.2421 0.0003; 0.2664 0.2428 0.5030; 0.2342 0.5099 0.7476; 0.2681 0.7438 0.9961; 0.2693 0.7344 0.4980; 0.5153 0.0079 0.0017; 0.5157 0.0070 0.4996; 0.4867 0.2438 0.2540; 0.4836 0.2404 0.7497; 0.5176 0.5073 0.9990; 0.4816 0.7387 0.2476; 0.7356 0.0108 0.2486; 0.7326 0.0069 0.7503; 0.7685 0.2382 0.0004; 0.7642 0.2426 0.5013; 0.7341 0.5083 0.2505; 0.7311 0.5110 0.7482; 0.7658 0.7435 0.0029; 0.7634 0.7397 0.5019", "O": "0.1362 0.1426 0.1252; 0.1171 0.1443 0.3759; 0.1337 0.1445 0.6275; 0.1112 0.1434 0.8803; 0.0689 0.4117 0.1827; 0.1848 0.4098 0.4241; 0.0676 0.4097 0.6766; 0.1848 0.4111 0.9315; 0.1405 0.6420 0.1289; 0.1176 0.6404 0.3722; 0.1297 0.6467 0.6241; 0.1170 0.6467 0.8769; 0.0671 0.9094 0.1738; 0.1837 0.9084 0.4283; 0.0676 0.9102 0.6818; 0.1834 0.9142 0.9340; 0.3846 0.1116 0.1280; 0.3670 0.1092 0.3768; 0.3829 0.1017 0.6266; 0.3645 0.1050 0.8775; 0.3139 0.3481 0.1879; 0.4389 0.3420 0.4439; 0.3128 0.3348 0.6871; 0.4340 0.3383 0.9334; 0.3795 0.6025 0.1207; 0.3700 0.6066 0.8721; 0.3188 0.8424 0.1746; 0.4315 0.8415 0.4258; 0.3203 0.8358 0.6842; 0.4364 0.8381 0.9255; 0.6319 0.1490 0.1266; 0.6167 0.1455 0.3761; 0.6320 0.1405 0.6260; 0.6168 0.1443 0.8759; 0.5648 0.4127 0.1819; 0.6808 0.4134 0.4318; 0.5654 0.4067 0.6769; 0.6839 0.4127 0.9319; 0.6332 0.6450 0.1240; 0.6152 0.6449 0.3741; 0.6127 0.6489 0.8741; 0.5664 0.9119 0.1810; 0.6842 0.9114 0.4346; 0.5622 0.9037 0.6843; 0.6857 0.9127 0.9337; 0.8661 0.1056 0.3771; 0.8825 0.1047 0.6246; 0.8696 0.1026 0.8715; 0.8170 0.3412 0.1805; 0.9319 0.3390 0.4319; 0.8152 0.3390 0.6812; 0.9335 0.3422 0.9276; 0.8861 0.6065 0.1255; 0.8663 0.6045 0.3755; 0.8835 0.6037 0.6257; 0.8658 0.6120 0.8760; 0.8140 0.8354 0.1867; 0.9363 0.8382 0.4318; 0.8175 0.8393 0.6838; 0.9375 0.8497 0.9375", "N": "0.3682 0.5953 0.3698; 0.3852 0.6018 0.6245; 0.6261 0.6457 0.6244; 0.8878 0.1004 0.1209"}}, "notes_on_the_results": {"doubts": ["The cell that is listed as tetragonal is so only on average. It has distorted with the cell's own period, and only 61% of the Hf and Zr that could have eight bonds keep them. An undistorted tetragonal phase would lie higher."]}, "run_times": ["one phase's search with PET-MAD, and its r²SCAN+rVV10 relaxations in our DFT code, 20 runs (96 atoms): 815 to 7,701 s each on 8 vCPUs (AMD EPYC, Intel Xeon).", "tighter r²SCAN+rVV10 relaxations of the phases in our DFT code, 15 runs (96 atoms): 53 to 305 s each on 8 vCPUs (AMD EPYC, Intel Xeon).", "r²SCAN+rVV10 single points in our DFT code, with a search for lower electronic states and Bader charges (96 atoms): 1,823 s on 16 vCPUs (Intel Xeon).", "the phases, bands and saddle relaxed again in r²SCAN, in our DFT code, with steps from PET-MAD (96 atoms): 2,668 s on 8 vCPUs (Intel Xeon).", "tighter r²SCAN relaxations of the phases in our DFT code (96 atoms): 423 s on 8 vCPUs (Intel Xeon).", "r²SCAN single points in our DFT code, with a search for lower electronic states (96 atoms): 844 s on 16 vCPUs (AMD EPYC 9755).", "the phases, bands and saddle relaxed again in PBEsol, in our DFT code, with steps from PET-MAD (96 atoms): 1,613 s on 8 vCPUs (AMD EPYC).", "tighter PBEsol relaxations of the phases in our DFT code (96 atoms): 231 s on 8 vCPUs (AMD EPYC).", "PBEsol single points in our DFT code, with a search for lower electronic states (96 atoms): 437 s on 16 vCPUs (Intel Xeon).", "the phases, bands and saddle relaxed again in LDA, in our DFT code, with steps from PET-MAD (96 atoms): 18,300 s on 8 vCPUs (Intel Xeon).", "tighter LDA relaxations of the phases in our DFT code (96 atoms): 185 s on 8 vCPUs (AMD EPYC).", "LDA single points in our DFT code, with a search for lower electronic states (96 atoms): 212 s on 8 vCPUs (Intel Xeon).", "HSE06 single points in our DFT code, with a search for lower electronic states (96 atoms): 3,885 s on 16 vCPUs (Intel Xeon).", "r²SCAN+rVV10 single points in our DFT code, with a search for lower electronic states, 3 runs (96 atoms): 117 to 186 s each on 16 vCPUs (AMD EPYC).", "HSE06 single points in our DFT code, with a search for lower electronic states (96 atoms): 96 s on one H100."]}